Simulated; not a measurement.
{"formula": "Mn3CrS8", "space_group": "R-3m", "property": "one free layer's structure and bands, and the energy to peel it off the crystal", "method": {"name": "r²SCAN+rVV10", "program": "dft", "known_error": "Layers with moments or a Hubbard U are all but untested against measurement, and in our tests of r²SCAN+rVV10 on others its exfoliation energies lay within the wide scatter of measurements for three crystals and 35% under the one measurement for a fourth, and of gapless layers only graphene has been compared, whose work function it put 0.3 eV too low."}, "notes": ["The layer is polar, so its work functions are for its lower face and then its upper one, by the heights in its structure.", "The layer's values leave out spin–orbit coupling.", "The free layer keeps the order of spins that it has within the crystal, and no other was tried.", "r²SCAN can give a metal moments that the real one lacks, so the layer's may be false, and so may the bands that it has with them.", "The crystal's spins or orbitals distort it. The bulk structure given here averages that out, but the layer keeps it, and its strain and contacts are counted from the distorted crystal.", "The shortest contact between the crystal's layers is S–S.", "The layer was relaxed with about 14 Å of vacuum between its images, keeping its symmetry, and wasn't tested for distortions or unstable vibrations. Its cell is converged to about 0.3% by its stress, with any steps made between relaxations in fixed cells.", "The space group and the ground state are the bulk crystal's, as are the sizes of the errors in the later notes, though their warnings about the method hold for the layer too.", "The remaining notes are on the crystal's structure and ground state.", "Without a U, r²SCAN+rVV10 can turn an insulating sulfide or selenide with moments into a metal, as r²SCAN did GaV₄S₈ in our tests, though most such metals had no gap in HSE06 either.", "r²SCAN+rVV10 can give a metal moments that are too large, or that the real one lacks, and can choose the wrong order."], "caution": "Some of these results are doubtful; see the notes after them.", "values": {"exfoliation_energy_meV_per_Å2": 19.4, "exfoliation_energy_meV_per_atom": 61, "exfoliation_energy_from_a_better_stacking_meV_per_Å2": 20.1, "layer_band_gap_eV": 0.0, "layer_states_at_fermi_level_per_eV_per_atom": 0.19, "layer_work_function_eV": [6.24, 6.23], "layer_step_in_vacuum_level_eV": 0.01, "layer_magnetic_order": "antiferromagnetic", "layer_thickness_between_outermost_nuclei_Å": 2.82, "layer_strain_when_freed_percent": {"least": -0.3, "greatest": -0.1}, "layer_spacing_in_the_crystal_Å": 5.84, "shortest_contact_between_layers_Å": 3.58}, "structure": {"free_layer": {"layer_group_in_its_standard_setting": "cm11", "cell": {"a": 6.63, "b": 11.285, "gamma": 90.0}, "columns": ["element", "x", "y", "height_Å", "moment_within_its_sphere_μB"], "atoms": [["Mn", 0.0, 0.1249, -0.016, 2.89], ["Mn", 0.5, 0.6249, -0.016, -2.89], ["Mn", 0.2494, 0.3824, 0.006, 2.86], ["Mn", 0.2506, 0.8824, 0.006, -2.86], ["Mn", 0.7494, 0.8824, 0.006, -2.86], ["Mn", 0.7506, 0.3824, 0.006, 2.86], ["Cr", 0.0, 0.6219, -0.011, -2.47], ["Cr", 0.5, 0.1219, -0.011, 2.47], ["S", 0.2465, 0.0448, -1.41, -0.04], ["S", 0.2535, 0.5448, -1.41, 0.04], ["S", 0.7465, 0.5448, -1.41, 0.04], ["S", 0.7535, 0.0448, -1.41, -0.04], ["S", 0.0, 0.2966, -1.32, -0.11], ["S", 0.5, 0.7966, -1.32, 0.11], ["S", 0.0, 0.7978, -1.319, 0.07], ["S", 0.5, 0.2978, -1.319, -0.07], ["S", 0.2471, 0.2113, 1.318, -0.1], ["S", 0.2529, 0.7113, 1.318, 0.1], ["S", 0.7471, 0.7113, 1.318, 0.1], ["S", 0.7529, 0.2113, 1.318, -0.1], ["S", 0.0, 0.9607, 1.378, 0.03], ["S", 0.5, 0.4607, 1.378, -0.03], ["S", 0.0, 0.4574, 1.41, -0.02], ["S", 0.5, 0.9574, 1.41, 0.02]], "relaxed_in": "r²SCAN+rVV10"}, "bulk_crystal": {"cell": {"a": 6.585, "c": 17.517}, "sites": [["Mn", "9d", 0.5, 0, 0.5], ["Cr", "3b", 0, 0, 0.5], ["S", "6c", 0, 0, 0.2435], ["S", "18h", 0.1645, 0.8355, 0.0891]], "relaxed_in": "r²SCAN+rVV10", "starting_structure": "a calculated one from the Alexandria database"}}, "ground_state": {"method": "r²SCAN+rVV10", "program": "dft", "energy_above_hull_meV_per_atom": 36, "magnetic_order": "antiferromagnetic", "kind_of_order_is_decided_in_this_method": false}, "notes_on_the_results": {"notes": ["By an estimate from runs of rigid layers, the crystal would gain 0.7 meV/Å² by sliding its layers to another stacking.", "The cell given is the layer's magnetic one, with 2 times the area of its chemical cell.", "The remaining notes are on the crystal's structure and ground state.", "The magnetic order is undecided, since the lowest states are too close to rank with confidence.", "In its magnetic order, a distortion strains the crystal by up to 1.0% and shifts atoms by up to 0.06 Å, which is averaged out in the structure that is given.", "The ground state's Fermi level lies about 0.5 eV below a gap of about 0.4 eV, with 4 holes between them for every 48 atoms."]}, "run_times": {"this_property": ["r²SCAN+rVV10 single point, 19 runs (spin-polarised): from 27 s (24 atoms, 45 k-points, cell with vacuum) to 5.5 min (48 atoms, 270 k-points) on 16 vCPUs (AMD EPYC), summing to 84 min.", "r²SCAN+rVV10 relaxation in a fixed cell, 4 runs (24 atoms, 45 k-points, spin-polarised, cell with vacuum): from 35 s (5 steps) to 55 s (6 steps) on 16 vCPUs (AMD EPYC), summing to 3.1 min.", "r²SCAN+rVV10 single point with band energies (24 atoms, 45 k-points, bands at 85 k-points, spin-polarised, cell with vacuum): 2.7 min on 16 vCPUs (AMD EPYC).", "Together these used 24 vCPU-hours."]}}